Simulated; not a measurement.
{"series": "Ions by the loss of CO from Ru(Me-amd)ₙ(CO)2, in the gas", "what_changes": "the number of Me-amd ligands, n", "about": "These values are gathered from the members' own records, and the series may have further members that aren't given here. A pair of members is compared in the methods that have both. The methods disagree on it if two put it in opposite orders, each by more than any stated margin, and it's otherwise too close to tell if one is within that margin. Signs are counted likewise. A percentage is null where the mean size is within the margin. Agreement between methods doesn't show that they're right.", "quantities": [{"quantity": "the threshold at 0 K of dissociative ionisation, in eV", "methods_and_checks": ["A threshold is the least energy that an electron has to bring for the parts at rest, with no barrier or resonance calculated, and a negative one means that the step gives out energy. Single points in PySCF, in a triple-zeta basis with diffuse functions (quadruple zeta for CCSD(T)), on ωB97X-D3(BJ) structures, with a shared spin–orbit shift and, unless the value is vertical, zero-point energy. A member may never have been made. Each ion has the lowest form that any start reached. Other isomers weren't searched for, and may lie lower. The check that follows covers only the members that are marked as within it. On 16 measured thresholds of dissociative ionisation (of halomethanes, three hydrides and three carbonyls), ωB97M-V is off by a mean of 0.25 eV (2.1%), which passes the limit of 3% that was set beforehand, as do its trends."], "members": [{"member": "e⁻ + Ru(CO)2 → Ru(CO)⁺ + CO + 2 e⁻", "note": "ωB97M-V is 0.51 eV from CCSD(T) for this value, so the main value is unsure. CCSD(T) is unsure, since its triples move it by 0.88 eV for this value.", "ωB97M-V": 8.92, "PBE0-D3(BJ)": 9.44, "r²SCAN-D4": 9.86, "B2GP-PLYP-D3(BJ)": 9.77, "CCSD(T)": 9.43}, {"member": "e⁻ + Ru(Me-amd)(CO)2 → Ru(Me-amd)(CO)⁺ + CO + 2 e⁻", "note": "ωB97M-V lies 0.30 eV outside the other functionals' range for this value, so the main value is unsure. In smaller compounds of transition metals where it did so, CCSD(T) usually lay towards the others.", "ωB97M-V": 8.57, "PBE0-D3(BJ)": 8.87, "r²SCAN-D4": 9.03, "B2GP-PLYP-D3(BJ)": 9.05}, {"member": "e⁻ + Ru(Me-amd)2(CO)2 → Ru(Me-amd)2(CO)⁺ + CO + 2 e⁻", "ωB97M-V": 8.09, "PBE0-D3(BJ)": 8.12, "r²SCAN-D4": 8.14, "B2GP-PLYP-D3(BJ)": 8.4}], "agreement": {"margin": 0.05, "all methods": {"on_each_member's_sign": {"agree": 3, "disagree": 0}, "on_each_pair's_order": {"agree": 3, "disagree": 0}}, "PBE0-D3(BJ) against ωB97M-V": {"on_each_member's_sign": {"agree": 3, "disagree": 0}, "on_each_pair's_order": {"agree": 3, "disagree": 0}, "mean_difference": 0.283, "mean_absolute_difference_as_percent_of_the_mean_size": 3.3, "mean_absolute_difference_in_changes_between_members_as_percent_of_their_mean_size": 59.0}, "r²SCAN-D4 against ωB97M-V": {"on_each_member's_sign": {"agree": 3, "disagree": 0}, "on_each_pair's_order": {"agree": 3, "disagree": 0}, "mean_difference": 0.483, "mean_absolute_difference_as_percent_of_the_mean_size": 5.7, "mean_absolute_difference_in_changes_between_members_as_percent_of_their_mean_size": 107.2}, "B2GP-PLYP-D3(BJ) against ωB97M-V": {"on_each_member's_sign": {"agree": 3, "disagree": 0}, "on_each_pair's_order": {"agree": 3, "disagree": 0}, "mean_difference": 0.547, "mean_absolute_difference_as_percent_of_the_mean_size": 6.4, "mean_absolute_difference_in_changes_between_members_as_percent_of_their_mean_size": 65.1}}}, {"quantity": "the threshold at 0 K of dissociative attachment, with the electron on what remains, in eV", "methods_and_checks": ["A threshold is the least energy that an electron has to bring for the parts at rest, with no barrier or resonance calculated, and a negative one means that the step gives out energy. Single points in PySCF, in a triple-zeta basis with diffuse functions (quadruple zeta for CCSD(T)), on ωB97X-D3(BJ) structures, with a shared spin–orbit shift and, unless the value is vertical, zero-point energy. A member may never have been made. Each ion has the lowest form that any start reached. Other isomers weren't searched for, and may lie lower. Thresholds of attachment aren't checked against measurements."], "members": [{"member": "e⁻ + Ru(CO)2 → Ru(CO)⁻ + CO", "note": "In the reference determinant of CCSD(T), Ru(CO)⁻ is a mixture of spins (⟨S²⟩ is 1.14, against 0.75 for a pure doublet), which makes CCSD(T) and B2GP-PLYP-D3(BJ) less sure.", "ωB97M-V": 0.61, "PBE0-D3(BJ)": 0.82, "r²SCAN-D4": 0.86, "B2GP-PLYP-D3(BJ)": 1.01, "CCSD(T)": 0.57}, {"member": "e⁻ + Ru(Me-amd)(CO)2 → Ru(Me-amd)(CO)⁻ + CO", "ωB97M-V": 1.21, "PBE0-D3(BJ)": 1.49, "r²SCAN-D4": 1.5, "B2GP-PLYP-D3(BJ)": 1.33}, {"member": "e⁻ + Ru(Me-amd)2(CO)2 → Ru(Me-amd)2(CO)⁻ (rearranged) + CO", "note": "Ru(Me-amd)2(CO)⁻ has 1 stretched or broken Ru–N bond (4.30 Å). So this value isn't comparable with an intact ion's.", "ωB97M-V": 0.81, "PBE0-D3(BJ)": 1.1, "r²SCAN-D4": 1.17, "B2GP-PLYP-D3(BJ)": 1.01}], "agreement": {"margin": 0.05, "all methods": {"on_each_member's_sign": {"agree": 3, "disagree": 0}, "on_each_pair's_order": {"agree": 2, "disagree": 0, "too_close_to_tell": 1}}, "PBE0-D3(BJ) against ωB97M-V": {"on_each_member's_sign": {"agree": 3, "disagree": 0}, "on_each_pair's_order": {"agree": 3, "disagree": 0}, "mean_difference": 0.26, "mean_absolute_difference_as_percent_of_the_mean_size": 29.7, "mean_absolute_difference_in_changes_between_members_as_percent_of_their_mean_size": 13.3}, "r²SCAN-D4 against ωB97M-V": {"on_each_member's_sign": {"agree": 3, "disagree": 0}, "on_each_pair's_order": {"agree": 3, "disagree": 0}, "mean_difference": 0.3, "mean_absolute_difference_as_percent_of_the_mean_size": 34.2, "mean_absolute_difference_in_changes_between_members_as_percent_of_their_mean_size": 18.3}, "B2GP-PLYP-D3(BJ) against ωB97M-V": {"on_each_member's_sign": {"agree": 3, "disagree": 0}, "on_each_pair's_order": {"agree": 2, "disagree": 0, "too_close_to_tell": 1}, "mean_difference": 0.24, "mean_absolute_difference_as_percent_of_the_mean_size": 27.4, "mean_absolute_difference_in_changes_between_members_as_percent_of_their_mean_size": 46.7}}}]}